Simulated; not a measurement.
{"formula": "YCo2Sb2", "space_group": "I4/mmm", "property": "plasma frequency and Fermi velocity", "method": {"name": "r²SCAN", "program": "The DFT code and BoltzTraP2 26.3.1", "known_error": "In our tests on 28 metals, its plasma frequencies missed the measured ones by 13% in the median and were mostly too high, most of all in the magnets Fe and FeSn, at 1.7 and 2.6 times the measured."}, "notes": ["BoltzTraP2 interpolated the bands from 187 irreducible k-points. The sums over the Fermi surface are at 300 K, without spin–orbit coupling. The plasma frequency is Drude's, unscreened. All electrons are taken to have one mean free path λ, which isn't calculated. Correlations that make electrons heavier are left out.", "These are the figures of the magnetic order that is given, and can change much with that order.", "The remaining notes are on the crystal's structure and ground state.", "r²SCAN puts the magnetic metals Cr, Fe and Co too low in energy beside many of their compounds, so one that has been made can seem unstable, most of all where that element is among its competing phases.", "r²SCAN can give a metal moments that are too large, or that the real one lacks, and can choose the wrong order."], "caution": "The crystal's structure or ground state is in some doubt; see the notes after the results.", "structure": {"cell": {"a": 4.254, "c": 10.653}, "sites": [["Y", "2a", 0, 0, 0], ["Co", "4d", 0, 0.5, 0.25], ["Sb", "4e", 0, 0, 0.366]], "relaxed_in": "r²SCAN", "starting_structure": "a guess, made by putting other elements into a known structure and scaling its cell"}, "values": {"plasma_frequency_eV": 4.01, "rms_fermi_velocity_1e5_m_per_s": 5.72, "resistivity_times_mean_free_path_1e-16_ohm_m2": 18.3, "lowest_plasma_frequency_eV": 3.65, "highest_plasma_frequency_eV": 4.65, "resistivity_times_mean_free_path_along_best_axis_1e-16_ohm_m2": 13.3, "resistivity_times_mean_free_path_along_worst_axis_1e-16_ohm_m2": 22.6, "spin_polarisation_of_current_percent": 39}, "ground_state": {"method": "r²SCAN", "program": "dft", "energy_above_hull_meV_per_atom": 239, "magnetic_order": "ferromagnetic", "kind_of_order_is_decided_in_this_method": false}, "notes_on_the_results": {"notes": ["The plasma frequency is 3.65 eV in the ab plane and 4.65 along c, with a root mean square of 4.01.", "The resistivity times λ is 22.6 × 10⁻¹⁶ Ω m² in the ab plane and 13.3 along c, with a harmonic mean of 18.3.", "The mean plasma frequency is 3.35 eV for the majority spin and 2.21 eV for the minority spin, which add in squares. In these sums the two spins have 0.18 and 0.19 states per eV and atom, with root-mean-square velocities of 6.83 and 4.40 × 10⁵ m/s. With one relaxation time, the current's spin polarisation is 39%, in favour of the majority spin.", "The remaining notes are on the crystal's structure and ground state.", "The magnetic order is undecided, since the lowest states are too close to rank with confidence."]}, "run_times": {"this_property": ["r²SCAN single point with band energies (5 atoms, 864 k-points, bands at 89 k-points, spin-polarised): 17 s on 4 vCPUs (AMD EPYC).", "r²SCAN single point with band energies, 2 runs (5 atoms, 864 k-points, spin-polarised): 11 s (bands at 187 k-points) and 15 s (bands at 320 k-points) on 16 vCPUs (AMD EPYC).", "BoltzTraP2, band interpolation and Boltzmann transport, 2 runs (5 atoms, 6 bands): 8 s (89 irreducible k-points) and 8 s (187 irreducible k-points) on 4 vCPUs (Intel Xeon).", "Together these used 9.1 vCPU-minutes."]}}